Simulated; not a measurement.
{"formula": "ZrPdP", "space_group": "Pnma", "property": "relaxed structure and formation energy", "method": {"name": "r²SCAN", "program": "dft", "known_error": "On compounds other than oxides and halides in our tests, it missed measured formation enthalpies by 0.06 eV per atom and volumes by 1.6% on average. Its competing phases and elements may have used any of our builds. Put on one zero, their energies agreed within 0.13 meV per atom in nine of ten, but about one magnetic run in fifty ended in another state."}, "notes": ["A learned potential took the relaxation's first steps, and DFT finished it. No distortion of lower symmetry was looked for, except any that an order of spins or orbitals brings, so the crystal may be unstable against one.", "The hull is built from a list of measured and predicted phases of these elements, in the same method. Most of those were relaxed by a learned potential and then loosely by DFT, which in a few left the potential's cell as it was.", "In our tests the cohesive energies of 22 transition metals missed by 0.4 eV per atom on average, and a compound carries its elements' errors in proportion.", "The states at the Fermi level are averaged over about 0.1 eV.", "Our list of phases has no other structure of this formula, so none was compared."], "structure": {"cell": {"a": 6.59, "b": 3.823, "c": 7.581}, "sites": [["Zr", "4c", 0.032, 0.25, 0.1782], ["Pd", "4c", 0.1526, 0.25, 0.5594], ["P", "4c", 0.26, 0.25, 0.8725]], "relaxed_in": "r²SCAN", "before_relaxation": {"source": "a calculated one from the Alexandria database", "space_group": "Pnma", "cell": {"a": 6.614, "b": 3.839, "c": 7.619}, "sites": [["Zr", "4c", 0.0321, 0.25, 0.1776], ["Pd", "4c", 0.1519, 0.25, 0.5583], ["P", "4c", 0.2597, 0.25, 0.8719]]}}, "values": {"formation_energy_eV_per_atom": -1.161, "energy_above_hull_meV_per_atom": 27, "cohesive_energy_eV_per_atom": 5.55, "band_gap_eV": 0.0, "states_at_fermi_level_per_eV_per_atom": 0.45, "unenhanced_sommerfeld_coefficient_mJ_per_K2_per_mol_of_atoms": 1.06, "density_g_per_cm3": 7.95, "volume_Å3_per_atom": 15.92, "magnetic_order": "none", "dimensions_of_bonding": 3, "is_polar": false, "nearest_neighbours_Å": {"Pd–P": 2.45, "Zr–P": 2.74}, "neighbours": {"Zr": "5 P (2 at 2.74, 1 at 2.76 and 2 at 2.78 Å), 6 Pd at 2.96 to 3.08 Å and 4 Zr (2 at 3.34 and 2 at 3.47 Å)", "Pd": "4 P (2 at 2.45, 1 at 2.48 and 1 at 2.64 Å), 2 Pd at 2.92 Å and 6 Zr at 2.96 to 3.08 Å [PdP₄ tetrahedron, angles 95 to 119°]", "P": "4 Pd (2 at 2.45, 1 at 2.48 and 1 at 2.64 Å) and 5 Zr (2 at 2.74, 1 at 2.76 and 2 at 2.78 Å)"}, "lowest_mixture_of_other_formulas": [{"formula": "Zr3Pd4P3", "space_group": "Pnma", "share_of_atoms": 0.833, "formation_energy_eV_per_atom": -1.114, "structure_is_from": "the Materials Project"}, {"formula": "ZrP", "space_group": "P6_3/mmc", "share_of_atoms": 0.167, "formation_energy_eV_per_atom": -1.557, "structure_is_from": "the Materials Project"}], "energy_above_that_mixture_meV_per_atom": 27}, "notes_on_the_results": {"notes": ["Through its 5 P, Zr shares edges with 6 Zr and 6 Pd, and corners with 8 Zr (Zr–P–Zr 136 to 139°) and 8 Pd. Through its 4 P, Pd shares edges with 6 Zr and 2 Pd, and corners with 8 Zr and 8 Pd (Pd–P–Pd 103 to 128°).", "The formation energy is relative to ω-Zr (lower in r²SCAN than its usual form), fcc Pd (ferromagnetic in r²SCAN, unlike the real metal; the moments lower that metal by about 10 meV per Pd atom) and black P (measured enthalpies usually start from red P or else from white P, which lies higher).", "The relaxed crystal is itself among the listed phases, one built by analogy with a form of ZrPdSb.", "No lower state came from starting with parallel or opposed spins."]}, "run_times": {"relaxation_and_ground_state": ["The learned potential PET-MAD, first guess at the structure, which DFT may not use (12 atoms): 14 s on 4 vCPUs (AMD EPYC).", "r²SCAN single point, 8 runs (12 atoms): from 12 s (192 k-points, light settings) to 29 s (168 k-points, spin-polarised, light settings) on 4 vCPUs (AMD EPYC), summing to 2.7 min.", "r²SCAN single point, 4 runs: from 9 s (12 atoms, 168 k-points, spin-polarised, light settings) to 19 s (24 atoms, 96 k-points, spin-polarised, light settings) on 16 vCPUs, summing to 50 s.", "r²SCAN relaxation (12 atoms, 192 k-points, 6 steps): 12 s on 16 vCPUs (AMD EPYC).", "r²SCAN single point with band energies (12 atoms, 240 k-points, bands at 204 k-points): 11 s on 16 vCPUs (AMD EPYC).", "Together these used 31 vCPU-minutes."]}}